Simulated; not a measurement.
{"formula": "MgOsF6", "space_group": "R-3", "property": "band gap", "method": {"name": "HSE06, without phonons or spin–orbit coupling", "program": "dft", "known_error": "In our one test on a magnet of a 4d or 5d metal HSE06's gap was about 2 eV wider than the measured one, and in 44 magnetic insulators of 3d metals it missed by 0.7 eV on average."}, "notes": ["The least direct gap is taken within one spin.", "Spin–orbit coupling, which is left out, may change this gap.", "Coordinates of k are in the reciprocal axes of the conventional cell.", "The remaining notes are on the crystal's structure and ground state.", "The magnetic orders were compared without spin–orbit coupling, which is strong on Os, and can change which is lowest.", "r²SCAN can choose the wrong magnetic order, or give one to a crystal that really has none."], "caution": "The crystal's structure or ground state is in some doubt; see the notes after the results.", "structure": {"cell": {"a": 5.058, "c": 13.794}, "sites": [["Mg", "3a", 0, 0, 0], ["Os", "3b", 0, 0, 0.5], ["F", "18f", 0.0051, 0.3766, 0.2499]], "relaxed_in": "r²SCAN", "starting_structure": "a calculated one, made by putting other elements into a structure from the Materials Project or the Crystallography Open Database and relaxing it with the learned potential PET-OMat"}, "values": {"band_gap_eV": 2.21, "gap_type": "indirect", "valence_top_at": "zone-boundary point k = (0, 0, 1.5)", "conduction_bottom_at": "zone-boundary point k = (0.5, 0, 0.5)", "least_direct_gap_eV": 2.28, "least_direct_gap_at": "zone-boundary point k = (0.5, 0, 0.5)", "band_gap_with_spin_orbit_eV": null}, "ground_state": {"method": "r²SCAN", "program": "dft", "energy_above_hull_meV_per_atom": 0, "band_gap_eV": 0.62, "band_gap_with_spin_orbit_eV": 0.65, "magnetic_order": "ferromagnetic", "kind_of_order_is_decided_in_this_method": false}, "notes_on_the_results": {"notes": ["Both edges belong to the minority spin.", "HSE06 with spin–orbit coupling isn't set up here for magnets. The change that the coupling makes in r²SCAN would leave a gap of 2.24 eV, but what it does to this partly filled shell there needn't hold in HSE06.", "The remaining notes are on the crystal's structure and ground state.", "The magnetic order is undecided, since the lowest states are too close to rank with confidence.", "A distortion to a lower symmetry strains the crystal by up to 1.2% and shifts atoms by up to 0.03 Å, which is averaged out in the structure that is given.", "By the formula's charges, its Os has four 5d electrons, and in an octahedron spin–orbit coupling usually leaves such an ion with no moment (J = 0). So the real crystal may well have no moments on Os, and no order of them. In our tests K₂OsBr₆ and Ba₂YIrO₆ kept their moments even with the coupling, though both are really non-magnetic (Warzanowski et al., doi:10.1103/PhysRevB.108.125120, 2023; and Hammerath et al., arXiv:1707.06027, 2017)."]}, "run_times": {"this_property": ["HSE06 single point with band energies (8 atoms, 4×4×4 k-mesh, bands at 1 k-point, spin-polarised): 37 s on 16 vCPUs (Intel Xeon)."]}}